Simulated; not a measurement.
{"formula": "ScTaO4", "space_group": "P2_1/c", "property": "spin–orbit splittings at the band edges", "method": {"name": "r²SCAN with spin–orbit coupling", "program": "dft", "known_error": "In our tests on 11 semiconductors with no atom heavier than tellurium, r²SCAN's split-off energies were typically 5% under the measured ones (in Carrier and Wei, arXiv:cond-mat/0403409), while its gaps are usually too narrow, and its spin splittings have had only one test against measurement (Sakano et al., arXiv:1205.3005)."}, "notes": ["The bands, and so the gap, were made self-consistent with spin–orbit coupling, with no atom moved.", "The crystal has an inversion, which with time reversal keeps every level twofold, so no band's spins are split.", "The remaining notes are on the crystal's structure and ground state.", "In a wide-gap oxide of Ti, V, Nb, Ta, Mo or W, the gap in r²SCAN is typically 0 to 15% below the measured edge of absorption, by our tests."], "structure": {"cell": {"a": 5.706, "b": 4.775, "c": 5.677, "beta": 112.93}, "sites": [["Sc", "2a", 0, 0, 0], ["Ta", "2d", 0.5, 0, 0.5], ["O", "4e", 0.1681, 0.1828, 0.3642], ["O", "4e", 0.3626, 0.707, 0.6682]], "relaxed_in": "r²SCAN", "starting_structure": "a calculated one from the Alexandria database"}, "values": {"r²SCAN_gap_without_the_coupling_eV": 3.16, "r²SCAN_gap_with_the_coupling_eV": 3.14, "valence_top_at": "Γ", "conduction_bottom_at": "Γ", "valence_spin_splitting_meV": 0, "valence_spin_splitting_coefficient_α_eV_Å": 0, "conduction_spin_splitting_meV": 0, "conduction_spin_splitting_coefficient_α_eV_Å": 0}, "ground_state": {"method": "r²SCAN", "program": "dft", "energy_above_hull_meV_per_atom": 27, "magnetic_order": "none"}, "notes_on_the_results": {"notes": ["Without the coupling, neither edge is a threefold level that lies clear of the other bands, so no split-off energy is given.", "The remaining notes are on the crystal's structure and ground state.", "The crystal lies 27 meV per atom above another structure of this formula, one from the Materials Project in space group P2/c."]}, "run_times": {"this_property": ["r²SCAN+SOC single point with band energies (12 atoms, 64 k-points, with a search for the band edges over many further k-points): 13 s on 16 vCPUs (AMD EPYC)."]}}